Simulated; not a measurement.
{"formula": "Li3BO3", "space_group": "P2_1/c", "property": "point defect", "of": {"defect": "Zn on Li's site", "site": ["Li", "4e", 0.2239, 0.0231, 0.8879]}, "method": {"name": "HSE06 supercell at one k-point, with the atoms held where r²SCAN left them after a search in PBEsol, and corrected for its size", "program": "VASP 6.6.1, with our DFT code for the band gap and the permittivities, and pydefect 0.10.1 for the correction"}, "notes": ["Only the nearest neighbours are listed, so longer bonds may be left out.", "The remaining notes are on the crystal's structure and ground state.", "The gap in r²SCAN is typically 20 to 30% too narrow, by our tests."], "caution": "Some of these results are doubtful; see the notes after them.", "structure": {"cell": {"a": 3.24, "b": 9.143, "c": 8.272, "beta": 101}, "sites": [["Li", "4e", 0.0087, 0.2324, 0.4826], ["Li", "4e", 0.2239, 0.0231, 0.8879], ["Li", "4e", 0.4076, 0.5729, 0.8671], ["B", "4e", 0.302, 0.1861, 0.2458], ["O", "4e", 0.1363, 0.1736, 0.7215], ["O", "4e", 0.2725, 0.0935, 0.1118], ["O", "4e", 0.4728, 0.1375, 0.4015]], "relaxed_in": "r²SCAN", "starting_structure": "a measured one from the Crystallography Open Database"}, "values": {"host_band_gap_eV": 7.27, "stable_charges": [1, -1, -3], "transition_levels": [{"charges": "+1/-1", "above_valence_band_eV": 5.35, "below_conduction_band_eV": 1.92}, {"charges": "-1/-3", "above_valence_band_eV": 6.75, "below_conduction_band_eV": 0.52}]}, "ground_state": {"method": "r²SCAN", "program": "our DFT code", "energy_above_hull_meV_per_atom": 0, "magnetic_order": "none"}, "notes_on_the_results": {"notes": ["Charges from +1 to −3 were calculated, in a supercell of 112 atoms whose images lie 9.5 Å apart. There, at one mean-value k-point, away from Γ, VASP relaxed 22 defect structures with PBEsol, and then, with r²SCAN, the best at each charge that the defect held. A relaxation stops, often at its first step in the second functional, once it is predicted to gain under 4 meV more in the first or 8 meV in the second, and that gain is counted. One that runs out of steps may have up to 50 meV left. The size correction (after Kumagai and Oba) uses a static permittivity of 5.3 to 8.5 by axis. Of three sites it is on the one that is lowest at a charge of +1, by 0.00 and 0.13 eV in PBEsol. Its other charges were started only there, and on another site its levels may differ.", "VASP then ran HSE06 on five of the defect's structures and on the perfect cell, with the atoms held. Those are the states that were stable in r²SCAN or might become so, and the hybrid hasn't tested any other charge. The valence-band top is the perfect cell's highest level, moved by r²SCAN's step from its k-point to the true top, and the gap of 7.3 eV is HSE06's by our DFT code.", "As the Fermi level rises through the gap, the defect's charge goes from +1 to −1, then −3. (+1/−1) lies 5.35 eV above the valence-band top and 1.92 eV below the conduction-band bottom. It takes more than one electron at once (negative U), and there the charge 0 lies 0.31 eV higher. (−1/−3) lies 6.75 eV above the valence-band top and 0.52 eV below the conduction-band bottom. It takes more than one electron at once (negative U), and there the charge −2 lies 0.13 eV higher.", "Counting from the valence-band top, the study from r²SCAN's energies, in the same gap, has (+1/−1) at 5.29 eV; (−1/−3) at 6.79 eV.", "At a charge of +1, it has 4 O at 1.91 to 1.96 Å, where Li had 4 O at 1.94 Å. At a charge of −1, it has 3 O at 2.12 to 2.44 Å, 1 B at 2.19 Å and 1 Li at 2.53 Å, where Li had 4 O at 1.94 Å and 1 Li at 2.68 Å (of which 1 O is now 2.71 Å away), and lies 0.5 Å off the site, and one O atom has moved 1.0 Å away from the defect's site. At a charge of −3, it has 3 B at 2.28 to 2.74 Å, 4 O at 2.33 to 2.77 Å and 6 Li at 2.36 to 2.99 Å, where Li had 4 O at 1.94 Å, 2 Li at 2.36 to 2.51 Å and 1 B at 2.81 Å (of which 1 O is now 2.99 Å away), and lies 0.8 Å off the site, and one O atom has moved 1.2 Å off its site.", "In the study in r²SCAN, the last electron at a charge of −3 is bound hardly more deeply, if at all, than one that traps itself in the perfect crystal, which gains 1.02 eV with its self-interaction avoided. So it may belong or pass to the host, and that charge may not be stable. HSE06 often makes so wide a gap too narrow, by a few tenths of an eV or, in the widest, by over 2 eV, so levels may lie further from one edge or both than is given, and one just inside the true gap may be missed."], "on_the_method": {"known_error": "Twenty donors' levels were 0.13 eV from measured ones on average, but the eight deeper than 0.1 eV were 0.3 off and the worst 1.2."}}, "run_times": {"this_property": ["Our DFT code, r²SCAN single point (28 atoms, 48 k-points): 10 s on 4 vCPUs (AMD EPYC).", "Our DFT code, HSE06 single point (28 atoms, 20 k-points): 38 s on 16 vCPUs (AMD EPYC).", "Our DFT code, r²SCAN single point with band energies (28 atoms, 108 k-points, bands at 4 k-points): 7 s on 16 vCPUs (AMD EPYC).", "Our DFT code, r²SCAN DFPT Γ-point phonons, permittivity and Born charges with their ground state (28 atoms, 48 k-points, further k-points of its own for the field's response): 37 s on 16 vCPUs (AMD EPYC).", "pydefect, finite-size charge corrections, 27 runs: 2 to 3 s each on 4 vCPUs, summing to 65 s.", "Its runs, timed or not, include those on the perfect crystal, and the semilocal search for the defect's structures."]}}